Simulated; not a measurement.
{"series": "O going under TaSi₂(10-12)", "what_changes": "the coverage", "about": "These values are gathered from the members' own records, and the series may have further members that aren't given here. A pair of members is compared in the methods that have both. The methods disagree on it if two put it in opposite orders, each by more than any stated margin, and it's otherwise too close to tell if one is within that margin. Signs are counted likewise. A percentage is null where the mean size is within the margin. Agreement between methods doesn't show that they're right.", "quantities": [{"quantity": "the shallow state's energy over that on the face, in eV", "methods_and_checks": ["Plane-wave PAW DFT in VASP 6.6.1, with its usual datasets at 450 eV. rev-vdW-DF2 made the structures, from the proposals of the learned potential PET-MAD. RPBE, BEEF-vdW and r²SCAN+rVV10 are single points on those, with all lengths scaled to each one's own lattice. The face is an ideal one, in a small cell with no other defect, and energies are electronic unless they say otherwise. The shallow zone is the first 2 to 3 Å under the face, and the deep one the next as many. The values are for one atom going under, while any others stay on the face. Our check against measurements, mostly quoted ones, had only lone atoms in pure metals, with no halogen and only two on a lattice site. It added the interstitials' zero-point energies. For the deepest H's energy against the enthalpy of solution in the bulk, in 14 cases (H), rev-vdW-DF2 was off by a mean 0.11 eV (24% of their mean size), and by 21% in the changes between them, which met our mark. The first figure is 42% in RPBE, 52% in BEEF-vdW and 23% in r²SCAN+rVV10. For the face's state against the deepest, beside the enthalpy of segregation, in 15 cases (C, S, Si and H), rev-vdW-DF2 was off by a mean 0.29 eV (23% of their mean size), and by 56% in the changes between them, which missed our mark. The first figure is 25% in RPBE, 25% in BEEF-vdW and 30% in r²SCAN+rVV10. Those on a lattice site were off by 0.70 eV (50%) and 0.75 eV (79%), against measurements that we had marked beforehand as weak. For the barriers against measured ones, most of which are of diffusion in the bulk and were set beside the inner hop's, in 15 cases (C, H, N and O), rev-vdW-DF2 was off by a mean 0.24 eV (18% of their mean size), and by 34% in the changes between them, which missed our mark. The first figure is 17% in RPBE, 19% in BEEF-vdW and 19% in r²SCAN+rVV10."], "members": [{"member": "1.0 on each nm²", "note": "The top before the shallow state may be too high, as another route couldn't be settled in DFT. Its proposed saddle didn't converge.", "rev-vdW-DF2": 2.34, "RPBE": 2.5, "BEEF-vdW": 2.54, "r²SCAN+rVV10": 2.57}, {"member": "4.9 on each nm²", "rev-vdW-DF2": 1.08, "RPBE": 1.01, "BEEF-vdW": 1.01, "r²SCAN+rVV10": 0.94}, {"member": "9.8 on each nm²", "note": "The state on the face isn't the lowest that was found. A structure with one of the layer's guests under the face lies 0.22 eV lower, in rev-vdW-DF2 on the structures' mesh, and such structures weren't sought for themselves. The top before the shallow state has a whole plane of the film shifted sideways by 0.3 Å, so its energy may depend on the slab's size.", "rev-vdW-DF2": -0.22, "RPBE": -0.14, "BEEF-vdW": -0.27, "r²SCAN+rVV10": -0.27}], "agreement": {"margin": 0.05, "all methods": {"on_each_member's_sign": {"agree": 3, "disagree": 0}, "on_each_pair's_order": {"agree": 3, "disagree": 0}}, "RPBE against rev-vdW-DF2": {"on_each_member's_sign": {"agree": 3, "disagree": 0}, "on_each_pair's_order": {"agree": 3, "disagree": 0}, "mean_difference": 0.0567, "mean_absolute_difference_as_percent_of_the_mean_size": 8.5, "mean_absolute_difference_in_changes_between_members_as_percent_of_their_mean_size": 9.0}, "BEEF-vdW against rev-vdW-DF2": {"on_each_member's_sign": {"agree": 3, "disagree": 0}, "on_each_pair's_order": {"agree": 3, "disagree": 0}, "mean_difference": 0.0267, "mean_absolute_difference_as_percent_of_the_mean_size": 8.8, "mean_absolute_difference_in_changes_between_members_as_percent_of_their_mean_size": 10.5}, "r²SCAN+rVV10 against rev-vdW-DF2": {"on_each_member's_sign": {"agree": 3, "disagree": 0}, "on_each_pair's_order": {"agree": 3, "disagree": 0}, "mean_difference": 0.0133, "mean_absolute_difference_as_percent_of_the_mean_size": 11.5, "mean_absolute_difference_in_changes_between_members_as_percent_of_their_mean_size": 14.5}}}, {"quantity": "the deep state's energy over that on the face, in eV", "methods_and_checks": ["Plane-wave PAW DFT in VASP 6.6.1, with its usual datasets at 450 eV. rev-vdW-DF2 made the structures, from the proposals of the learned potential PET-MAD. RPBE, BEEF-vdW and r²SCAN+rVV10 are single points on those, with all lengths scaled to each one's own lattice. The face is an ideal one, in a small cell with no other defect, and energies are electronic unless they say otherwise. The shallow zone is the first 2 to 3 Å under the face, and the deep one the next as many. The values are for one atom going under, while any others stay on the face. Our check against measurements, mostly quoted ones, had only lone atoms in pure metals, with no halogen and only two on a lattice site. It added the interstitials' zero-point energies. For the deepest H's energy against the enthalpy of solution in the bulk, in 14 cases (H), rev-vdW-DF2 was off by a mean 0.11 eV (24% of their mean size), and by 21% in the changes between them, which met our mark. The first figure is 42% in RPBE, 52% in BEEF-vdW and 23% in r²SCAN+rVV10. For the face's state against the deepest, beside the enthalpy of segregation, in 15 cases (C, S, Si and H), rev-vdW-DF2 was off by a mean 0.29 eV (23% of their mean size), and by 56% in the changes between them, which missed our mark. The first figure is 25% in RPBE, 25% in BEEF-vdW and 30% in r²SCAN+rVV10. Those on a lattice site were off by 0.70 eV (50%) and 0.75 eV (79%), against measurements that we had marked beforehand as weak. For the barriers against measured ones, most of which are of diffusion in the bulk and were set beside the inner hop's, in 15 cases (C, H, N and O), rev-vdW-DF2 was off by a mean 0.24 eV (18% of their mean size), and by 34% in the changes between them, which missed our mark. The first figure is 17% in RPBE, 19% in BEEF-vdW and 19% in r²SCAN+rVV10."], "members": [{"member": "1.0 on each nm²", "note": "The top before the shallow state may be too high, as another route couldn't be settled in DFT. Its proposed saddle didn't converge.", "rev-vdW-DF2": 3.06, "RPBE": 3.2, "BEEF-vdW": 3.25, "r²SCAN+rVV10": 3.3}, {"member": "4.9 on each nm²", "rev-vdW-DF2": 3.02, "RPBE": 3.07, "BEEF-vdW": 3.14, "r²SCAN+rVV10": 3.14}, {"member": "9.8 on each nm²", "note": "The state on the face isn't the lowest that was found. A structure with one of the layer's guests under the face lies 0.22 eV lower, in rev-vdW-DF2 on the structures' mesh, and such structures weren't sought for themselves. The top before the shallow state has a whole plane of the film shifted sideways by 0.3 Å, so its energy may depend on the slab's size.", "rev-vdW-DF2": 2.88, "RPBE": 2.98, "BEEF-vdW": 3.01, "r²SCAN+rVV10": 3.12}], "agreement": {"margin": 0.05, "all methods": {"on_each_member's_sign": {"agree": 3, "disagree": 0}, "on_each_pair's_order": {"agree": 1, "disagree": 0, "too_close_to_tell": 2}}, "RPBE against rev-vdW-DF2": {"on_each_member's_sign": {"agree": 3, "disagree": 0}, "on_each_pair's_order": {"agree": 2, "disagree": 0, "too_close_to_tell": 1}, "mean_difference": 0.0967, "mean_absolute_difference_as_percent_of_the_mean_size": 3.2, "mean_absolute_difference_in_changes_between_members_as_percent_of_their_mean_size": 50.0}, "BEEF-vdW against rev-vdW-DF2": {"on_each_member's_sign": {"agree": 3, "disagree": 0}, "on_each_pair's_order": {"agree": 2, "disagree": 0, "too_close_to_tell": 1}, "mean_difference": 0.147, "mean_absolute_difference_as_percent_of_the_mean_size": 4.9, "mean_absolute_difference_in_changes_between_members_as_percent_of_their_mean_size": 38.9}, "r²SCAN+rVV10 against rev-vdW-DF2": {"on_each_member's_sign": {"agree": 3, "disagree": 0}, "on_each_pair's_order": {"agree": 1, "disagree": 0, "too_close_to_tell": 2}, "mean_difference": 0.2, "mean_absolute_difference_as_percent_of_the_mean_size": 6.7, "mean_absolute_difference_in_changes_between_members_as_percent_of_their_mean_size": 66.7}}}, {"quantity": "the barrier from the face to the shallow state, in eV", "methods_and_checks": ["Plane-wave PAW DFT in VASP 6.6.1, with its usual datasets at 450 eV. rev-vdW-DF2 made the structures, from the proposals of the learned potential PET-MAD. RPBE, BEEF-vdW and r²SCAN+rVV10 are single points on those, with all lengths scaled to each one's own lattice. The face is an ideal one, in a small cell with no other defect, and energies are electronic unless they say otherwise. The shallow zone is the first 2 to 3 Å under the face, and the deep one the next as many. The values are for one atom going under, while any others stay on the face. Our check against measurements, mostly quoted ones, had only lone atoms in pure metals, with no halogen and only two on a lattice site. It added the interstitials' zero-point energies. For the deepest H's energy against the enthalpy of solution in the bulk, in 14 cases (H), rev-vdW-DF2 was off by a mean 0.11 eV (24% of their mean size), and by 21% in the changes between them, which met our mark. The first figure is 42% in RPBE, 52% in BEEF-vdW and 23% in r²SCAN+rVV10. For the face's state against the deepest, beside the enthalpy of segregation, in 15 cases (C, S, Si and H), rev-vdW-DF2 was off by a mean 0.29 eV (23% of their mean size), and by 56% in the changes between them, which missed our mark. The first figure is 25% in RPBE, 25% in BEEF-vdW and 30% in r²SCAN+rVV10. Those on a lattice site were off by 0.70 eV (50%) and 0.75 eV (79%), against measurements that we had marked beforehand as weak. For the barriers against measured ones, most of which are of diffusion in the bulk and were set beside the inner hop's, in 15 cases (C, H, N and O), rev-vdW-DF2 was off by a mean 0.24 eV (18% of their mean size), and by 34% in the changes between them, which missed our mark. The first figure is 17% in RPBE, 19% in BEEF-vdW and 19% in r²SCAN+rVV10."], "members": [{"member": "1.0 on each nm²", "note": "The top before the shallow state may be too high, as another route couldn't be settled in DFT. Its proposed saddle didn't converge.", "rev-vdW-DF2": 3.13, "RPBE": 3.24, "BEEF-vdW": 3.31, "r²SCAN+rVV10": 3.35}, {"member": "4.9 on each nm²", "rev-vdW-DF2": 1.6, "RPBE": 1.56, "BEEF-vdW": 1.58, "r²SCAN+rVV10": 1.65}, {"member": "9.8 on each nm²", "note": "The state on the face isn't the lowest that was found. A structure with one of the layer's guests under the face lies 0.22 eV lower, in rev-vdW-DF2 on the structures' mesh, and such structures weren't sought for themselves. The top before the shallow state has a whole plane of the film shifted sideways by 0.3 Å, so its energy may depend on the slab's size.", "rev-vdW-DF2": 2.26, "RPBE": 2.18, "BEEF-vdW": 2.21, "r²SCAN+rVV10": 2.37}], "agreement": {"margin": 0.05, "all methods": {"on_each_member's_sign": {"agree": 3, "disagree": 0}, "on_each_pair's_order": {"agree": 3, "disagree": 0}}, "RPBE against rev-vdW-DF2": {"on_each_member's_sign": {"agree": 3, "disagree": 0}, "on_each_pair's_order": {"agree": 3, "disagree": 0}, "mean_difference": -0.00333, "mean_absolute_difference_as_percent_of_the_mean_size": 3.3, "mean_absolute_difference_in_changes_between_members_as_percent_of_their_mean_size": 12.4}, "BEEF-vdW against rev-vdW-DF2": {"on_each_member's_sign": {"agree": 3, "disagree": 0}, "on_each_pair's_order": {"agree": 3, "disagree": 0}, "mean_difference": 0.0367, "mean_absolute_difference_as_percent_of_the_mean_size": 3.6, "mean_absolute_difference_in_changes_between_members_as_percent_of_their_mean_size": 15.0}, "r²SCAN+rVV10 against rev-vdW-DF2": {"on_each_member's_sign": {"agree": 3, "disagree": 0}, "on_each_pair's_order": {"agree": 3, "disagree": 0}, "mean_difference": 0.127, "mean_absolute_difference_as_percent_of_the_mean_size": 5.4, "mean_absolute_difference_in_changes_between_members_as_percent_of_their_mean_size": 11.1}}}, {"quantity": "the barrier from the shallow state to the deep state, in eV", "methods_and_checks": ["Plane-wave PAW DFT in VASP 6.6.1, with its usual datasets at 450 eV. rev-vdW-DF2 made the structures, from the proposals of the learned potential PET-MAD. RPBE, BEEF-vdW and r²SCAN+rVV10 are single points on those, with all lengths scaled to each one's own lattice. The face is an ideal one, in a small cell with no other defect, and energies are electronic unless they say otherwise. The shallow zone is the first 2 to 3 Å under the face, and the deep one the next as many. The values are for one atom going under, while any others stay on the face. Our check against measurements, mostly quoted ones, had only lone atoms in pure metals, with no halogen and only two on a lattice site. It added the interstitials' zero-point energies. For the deepest H's energy against the enthalpy of solution in the bulk, in 14 cases (H), rev-vdW-DF2 was off by a mean 0.11 eV (24% of their mean size), and by 21% in the changes between them, which met our mark. The first figure is 42% in RPBE, 52% in BEEF-vdW and 23% in r²SCAN+rVV10. For the face's state against the deepest, beside the enthalpy of segregation, in 15 cases (C, S, Si and H), rev-vdW-DF2 was off by a mean 0.29 eV (23% of their mean size), and by 56% in the changes between them, which missed our mark. The first figure is 25% in RPBE, 25% in BEEF-vdW and 30% in r²SCAN+rVV10. Those on a lattice site were off by 0.70 eV (50%) and 0.75 eV (79%), against measurements that we had marked beforehand as weak. For the barriers against measured ones, most of which are of diffusion in the bulk and were set beside the inner hop's, in 15 cases (C, H, N and O), rev-vdW-DF2 was off by a mean 0.24 eV (18% of their mean size), and by 34% in the changes between them, which missed our mark. The first figure is 17% in RPBE, 19% in BEEF-vdW and 19% in r²SCAN+rVV10."], "members": [{"member": "1.0 on each nm²", "note": "The top before the shallow state may be too high, as another route couldn't be settled in DFT. Its proposed saddle didn't converge.", "rev-vdW-DF2": 0.79, "RPBE": 0.76, "BEEF-vdW": 0.8, "r²SCAN+rVV10": 0.8}, {"member": "9.8 on each nm²", "note": "The state on the face isn't the lowest that was found. A structure with one of the layer's guests under the face lies 0.22 eV lower, in rev-vdW-DF2 on the structures' mesh, and such structures weren't sought for themselves. The top before the shallow state has a whole plane of the film shifted sideways by 0.3 Å, so its energy may depend on the slab's size.", "rev-vdW-DF2": 3.84, "RPBE": 3.76, "BEEF-vdW": 3.99, "r²SCAN+rVV10": 4.2}], "agreement": {"margin": 0.05, "all methods": {"on_each_member's_sign": {"agree": 2, "disagree": 0}, "on_each_pair's_order": {"agree": 1, "disagree": 0}}, "RPBE against rev-vdW-DF2": {"on_each_member's_sign": {"agree": 2, "disagree": 0}, "on_each_pair's_order": {"agree": 1, "disagree": 0}, "mean_difference": -0.055, "mean_absolute_difference_as_percent_of_the_mean_size": 2.4, "mean_absolute_difference_in_changes_between_members_as_percent_of_their_mean_size": 1.6}, "BEEF-vdW against rev-vdW-DF2": {"on_each_member's_sign": {"agree": 2, "disagree": 0}, "on_each_pair's_order": {"agree": 1, "disagree": 0}, "mean_difference": 0.08, "mean_absolute_difference_as_percent_of_the_mean_size": 3.5, "mean_absolute_difference_in_changes_between_members_as_percent_of_their_mean_size": 4.6}, "r²SCAN+rVV10 against rev-vdW-DF2": {"on_each_member's_sign": {"agree": 2, "disagree": 0}, "on_each_pair's_order": {"agree": 1, "disagree": 0}, "mean_difference": 0.185, "mean_absolute_difference_as_percent_of_the_mean_size": 8.0, "mean_absolute_difference_in_changes_between_members_as_percent_of_their_mean_size": 11.5}}}]}